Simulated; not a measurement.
{"formula": "MgCo3B2", "space_group": "P6_422", "property": "plasma frequency and Fermi velocity", "method": {"name": "r²SCAN", "program": "The DFT code and BoltzTraP2 26.3.1", "known_error": "In our tests on 28 metals, its plasma frequencies missed the measured ones by 13% in the median and were mostly too high, most of all in the magnets Fe and FeSn, at 1.7 and 2.6 times the measured."}, "notes": ["BoltzTraP2 interpolated the bands from 375 irreducible k-points. The sums over the Fermi surface are at 300 K, without spin–orbit coupling. The plasma frequency is Drude's, unscreened. All electrons are taken to have one mean free path λ, which isn't calculated. Correlations that make electrons heavier are left out.", "These are the figures of the magnetic order that is given, and can change much with that order.", "The remaining notes are on the crystal's structure and ground state.", "r²SCAN puts the magnetic metals Cr, Fe and Co too low in energy beside many of their compounds, so one that has been made can seem unstable, most of all where that element is among its competing phases.", "r²SCAN can give a metal moments that are too large, or that the real one lacks, and can choose the wrong order."], "caution": "The crystal's structure or ground state is in some doubt; see the notes after the results.", "values": {"plasma_frequency_eV": 1.1, "rms_fermi_velocity_1e5_m_per_s": 1.17, "resistivity_times_mean_free_path_1e-16_ohm_m2": 51.1, "lowest_plasma_frequency_eV": 0.9, "highest_plasma_frequency_eV": 1.18, "resistivity_times_mean_free_path_along_best_axis_1e-16_ohm_m2": 42.9, "resistivity_times_mean_free_path_along_worst_axis_1e-16_ohm_m2": 82.6}, "structure": {"cell": {"a": 4.868, "c": 8.624}, "sites": [["Mg", "3a", 0, 0, 0], ["Co", "3d", 0.5, 0, 0.5], ["Co", "6f", 0.5, 0, 0.2069], ["B", "6i", 0.3873, 0.7746, 0]], "relaxed_in": "r²SCAN", "starting_structure": "a guess, made by putting other elements into another crystal's structure, and relaxing or resizing it with learned potentials"}, "ground_state": {"method": "r²SCAN", "program": "dft", "energy_above_hull_meV_per_atom": 8, "magnetic_order": "antiferromagnetic", "kind_of_order_is_decided_in_this_method": false}, "notes_on_the_results": {"notes": ["The plasma frequency is 1.18 eV in the ab plane and 0.90 along c, with a root mean square of 1.10. On their own k-mesh, these sums have 0.33 states per eV and atom at the Fermi level.", "The resistivity times λ is 42.9 × 10⁻¹⁶ Ω m² in the ab plane and 82.6 along c, with a harmonic mean of 51.1.", "The remaining notes are on the crystal's structure and ground state.", "The magnetic order is undecided, since the lowest states are too close to rank with confidence."]}, "run_times": {"this_property": ["r²SCAN single point with band energies, 11 runs (36 atoms, 300 k-points, spin-polarised): from 55 s (bands at 28 k-points) to 3.5 min (bands at 160 k-points) on 16 vCPUs (AMD EPYC), summing to 30 min.", "BoltzTraP2, band interpolation and Boltzmann transport, 4 runs (36 atoms, 24 bands): from 6 s (28 irreducible k-points) to 8 s (375 irreducible k-points) on 4 vCPUs (AMD EPYC), summing to 26 s.", "Together these used 8.1 vCPU-hours."]}}